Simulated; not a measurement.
{"formula": "LiBa2N", "space_group": "P4_2/nmc", "property": "surface energy and work function", "of": {"face": "(1 1 0)", "termination": "LiBa, with N at 0.12 Å beneath it as cut"}, "method": {"name": "r²SCAN+rVV10 on a slab", "program": "dft", "known_error": "In our r²SCAN tests on four faces of Fe and Ni, work functions were 0.25 to 1.0 eV too low, and Fe's mean surface energy matched measurement; other magnets' are untested."}, "notes": ["The slab was started in the crystal's magnetic order, and no other was tried at the face.", "The surface stress is rough: in our test on one face of a metal, it went from 0.8 to 1.9 N/m with the mesh and the thickness.", "Layers, chains or molecules can stay where the learned potential left them, with forces under the limit, so the outer atoms' moves are unsure.", "The cut breaks 4.4 Ba–N (2.77 Å) bonds per nm², for the two new faces together.", "The slab is bare and stoichiometric. A learned potential (PET-OMat) chose its cut and starting positions, from which r²SCAN+rVV10 relaxed it. A reconstruction may have been missed, and no other thickness was tried.", "The remaining notes are on the crystal's structure and ground state.", "r²SCAN+rVV10 can give a metal moments that are too large, or that the real one lacks, and can choose the wrong order."], "caution": "Some of these results are doubtful; see the notes after them.", "structure": {"origin_choice": 2, "cell": {"a": 8.051, "c": 15.969}, "sites": [["Li", "8g", 0.25, 0.5226, 0.0362], ["Ba", "8g", 0.25, 0.028, 0.641], ["Ba", "8g", 0.25, 0.5164, 0.3346], ["N", "8g", 0.25, 0.0022, 0.1615]], "relaxed_in": "r²SCAN+rVV10", "starting_structure": "a calculated one from the Materials Project", "slab": {"atoms": 64, "thickness_A": 11.4, "surface_cell": {"a": 11.39, "b": 15.97, "gamma": 90.0}}}, "values": {"surface_energy_J_per_m2": 0.32, "work_function_eV": 2.19, "tensile_surface_stress_averaged_over_directions_N_per_m": 0.3, "outer_atoms_move_out_from_slab_middle_A": {"Ba": 0.07, "Li": -0.12}}, "ground_state": {"method": "r²SCAN+rVV10", "program": "dft", "energy_above_hull_meV_per_atom": 37, "magnetic_order": "ferromagnetic", "kind_of_order_is_decided_in_this_method": false}, "notes_on_the_results": {"notes": ["Those differ slightly, which adds to the error of any difference between the runs, and can by itself fail a check.", "Another cut of this face gives 0.3 J/m².", "The remaining notes are on the crystal's structure and ground state.", "The magnetic order is undecided, since a rougher run with opposed spins, which are slight within the atomic spheres, ended near or below parallel spins and wasn't followed up."]}, "run_times": {"this_property": ["The learned potential PET-OMat, first guess at the structure, which DFT may not use (32 atoms): 10 s on 4 vCPUs (AMD EPYC).", "The learned potential PET-OMat, screening and relaxations of candidate slabs, 4 runs: from 76 s (at most 96 atoms, 1 face) to 10 min (at most 96 atoms, 12 faces) on 16 vCPUs (AMD EPYC), summing to 21 min.", "r²SCAN+rVV10 relaxation in a fixed cell, 5 runs (spin-polarised, cell with vacuum): from 2.7 min (32 atoms, 25 k-points, 4 steps) to 14 min (64 atoms, 15 k-points, 9 steps) on 16 vCPUs (AMD EPYC), summing to 26 min.", "r²SCAN+rVV10 single point, 7 runs (spin-polarised): from 1.8 min (32 atoms, 49 k-points, cell with vacuum) to 6.4 min (64 atoms, 28 k-points, cell with vacuum) on 16 vCPUs (AMD EPYC), summing to 30 min.", "r²SCAN+rVV10 single point, 2 runs (32 atoms, 49 k-points, spin-polarised, cell with vacuum): 5.6 to 33 min each on 16 vCPUs (AMD EPYC).", "Together these used 31 vCPU-hours.", "These runs were for 5 cuts of its faces together."]}}